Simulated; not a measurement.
{"formula": "Ag6MgS4", "space_group": "P4_2/nmc", "property": "spin–orbit splittings at the band edges", "method": {"name": "r²SCAN with spin–orbit coupling", "program": "dft", "known_error": "In our tests on 11 semiconductors with no atom heavier than tellurium, r²SCAN's split-off energies were typically 5% under the measured ones (in Carrier and Wei, arXiv:cond-mat/0403409), while its gaps are usually too narrow, and its spin splittings have had only one test against measurement (Sakano et al., arXiv:1205.3005)."}, "notes": ["The bands, and so the gap, were made self-consistent with spin–orbit coupling, with no atom moved.", "The crystal has an inversion, which with time reversal keeps every level twofold, so no band's spins are split.", "Coordinates of k are in the reciprocal axes of the conventional cell.", "The remaining notes are on the crystal's structure and ground state.", "r²SCAN puts Cu's and Ag's filled d levels too high, so such a compound's gap is typically 0.6 to 1.1 eV too narrow, and can close."], "values": {"r²SCAN_gap_without_the_coupling_eV": 0.97, "r²SCAN_gap_with_the_coupling_eV": 0.96, "valence_top_at": "near k = (0, 0, 0.21)", "conduction_bottom_at": "Γ", "valence_spin_splitting_meV": 0, "valence_spin_splitting_coefficient_α_eV_Å": 0, "conduction_spin_splitting_meV": 0, "conduction_spin_splitting_coefficient_α_eV_Å": 0}, "structure": {"origin_choice": 2, "cell": {"a": 8.594, "c": 6.424}, "sites": [["Ag", "4d", 0.25, 0.25, 0.1167], ["Ag", "8f", 0.5659, 0.4341, 0.25], ["Mg", "2a", 0.75, 0.25, 0.75], ["S", "8g", 0.25, 0.5184, 0.0386]], "relaxed_in": "r²SCAN", "starting_structure": "a calculated one from the Alexandria database"}, "ground_state": {"method": "r²SCAN", "program": "dft", "energy_above_hull_meV_per_atom": 49, "magnetic_order": "none"}, "notes_on_the_results": {"notes": ["Without the coupling, neither edge is a threefold level that lies clear of the other bands, so no split-off energy is given."]}, "run_times": {"this_property": ["r²SCAN+SOC single point with band energies (22 atoms, 54 k-points, with a search for the band edges over many further k-points): 29 s on 16 vCPUs (AMD EPYC)."]}}